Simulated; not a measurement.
{"formula": "Sr2Ag2TeSeF2", "space_group": "P4mm", "property": "Pockels effect", "method": {"name": "r²SCAN perturbation theory for χ⁽²⁾, the Raman tensors, the Born charges and the vibrations at Γ, in a clamped cell at 0 K and at low optical frequency", "program": "The DFT code, with our own scripts for combining those by Veithen, Gonze and Ghosez's formula", "known_error": "In our tests on ten bulk crystals with gaps over 1.5 eV in r²SCAN, a main entry was typically 16% from the measured one and 0.6 to 1.3 times it, but three or four times off against films of AlN and GaN, and other entries were rougher."}, "notes": ["r is in Voigt's notation, with x, y and z along a, b and c. Symmetry gives the entries that aren't listed, and all change sign in the inverted crystal.", "Each largest value is over all polarisations of the light and directions of the field. The field's sense, which isn't given, is the one that makes r positive, and its parts' signs follow that.", "A field E changes the refractive index n by −n³rE/2.", "The values leave out spin–orbit coupling.", "The remaining notes are on the crystal's structure and ground state.", "r²SCAN puts Cu's and Ag's filled d levels too high, so such a compound's gap is typically 0.6 to 1.1 eV too narrow, and can close.", "With spin–orbit coupling a gap in r²SCAN is usually too narrow, so it needn't be nearer the real one than the gap without."], "structure": {"cell": {"a": 4.245, "c": 9.521}, "sites": [["Ag", "2c", 0.5, 0, 0], ["Sr", "1a", 0, 0, 0.3356], ["Sr", "1b", 0.5, 0.5, 0.6172], ["Te", "1a", 0, 0, 0.794], ["Se", "1b", 0.5, 0.5, 0.1902], ["F", "2c", 0.5, 0, 0.4791]], "relaxed_in": "r²SCAN", "starting_structure": "a calculated one from the Open Quantum Materials Database"}, "values": {"largest_r_pm_per_V": 0.76, "largest_n3r_pm_per_V": 10.6, "largest_n3r_over_the_permittivity_along_the_field_pm_per_V": 0.82, "of_the_largest_r": {"light_polarised": "at θ = 90° from z, at any φ", "field": "along c", "electrons_part_pm_per_V": 0.32, "ions_part_pm_per_V": 0.44, "clamped_permittivity_along_the_field": 13.0, "vibrations_that_give_most": [{"frequency_cm-1": 134, "part_pm_per_V": 0.42, "kinetic_energy": "58% on Se and 28% on Sr"}, {"frequency_cm-1": 164, "part_pm_per_V": 0.27, "kinetic_energy": "67% on Sr, 21% on Se and 12% on Te"}, {"frequency_cm-1": 84, "part_pm_per_V": -0.21, "kinetic_energy": "60% on Sr and 24% on Ag"}]}, "r_pm_per_V": {"r13": -0.76, "r33": 0.31, "r51": 0.0}, "electrons_parts_pm_per_V": {"r13": -0.32, "r33": -0.46, "r51": -0.41}, "ions_parts_pm_per_V": {"r13": -0.44, "r33": 0.76, "r51": 0.41}, "refractive_indices_for_light_polarised": {"across c": 2.414, "along c": 2.135}}, "ground_state": {"method": "r²SCAN", "program": "dft", "energy_above_hull_meV_per_atom": 17, "magnetic_order": "none"}, "notes_on_the_results": {"notes": ["The electrons' response keeps r²SCAN's own gap, which is about 1.5 eV on its k-mesh, though a mesh can miss the band edges. The cell is clamped, as above its acoustic resonances, so the part that a piezoelectric strain adds is left out.", "The product n³r is largest for about the same light and field as r.", "The ratio of n³r to the clamped permittivity along the field is largest for about the same light and field as r."]}, "run_times": {"this_property": ["r²SCAN DFPT Raman tensors and χ⁽²⁾ with their ground state (8 atoms, 108 k-points, 324-point k-mesh for the density and further k-points of its own for the field's response): 4.5 min on 16 vCPUs (Intel Xeon).", "r²SCAN DFPT Γ-point phonons, permittivity and Born charges with their ground state (8 atoms, 100 k-points, further k-points of its own for the field's response): 48 s on 16 vCPUs (Intel Xeon).", "Together these used 85 vCPU-minutes."]}}